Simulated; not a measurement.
{"formula": "SrSc2Si3O10", "space_group": "P2_1/m", "property": "electric field gradients and quadrupole couplings", "method": {"name": "r²SCAN", "program": "dft", "known_error": "In our tests on 74 crystals, 83 quadrupole couplings of various elements lay typically 10% from the measured ones, and within 25% four times in five, though small ones can be far off."}, "notes": ["The gradients are for atoms at rest. Vzz is the tensor's principal value of largest size. A coupling is the size of eQVzz/h, for the isotope's tabulated quadrupole moment Q (Stone, IAEA, INDC(NDS)-0833, 2021). A site's number counts its element's sites in the structure's order.", "The remaining notes are on the crystal's structure and ground state.", "The gap in r²SCAN is typically 20 to 30% too narrow, by our tests."], "caution": "Some of these results are doubtful; see the notes after them.", "values": {"sites": {"Sr": {"Vzz_1e21_V_per_m2": 7.36, "asymmetry": 0.86, "isotope": "87Sr", "quadrupole_coupling_size_MHz": 54.3, "highest_NQR_line_MHz": 8.49}, "Sc": {"Vzz_1e21_V_per_m2": 3.56, "asymmetry": 0.75, "Vzz_axis": "at 53° to its shortest bond (to O)", "isotope": "45Sc", "quadrupole_coupling_size_MHz": 18.9, "highest_NQR_line_MHz": 3.82}, "Si1": {"Vzz_1e21_V_per_m2": 1.79, "asymmetry": 0.58}, "Si2": {"Vzz_1e21_V_per_m2": 3.27, "asymmetry": 0.84}, "O1": {"Vzz_1e21_V_per_m2": 4.38, "asymmetry": 0.55, "isotope": "17O", "quadrupole_coupling_size_MHz": 2.71, "highest_NQR_line_MHz": 0.772}, "O2": {"Vzz_1e21_V_per_m2": 5.09, "asymmetry": 0.2, "isotope": "17O", "quadrupole_coupling_size_MHz": 3.15, "highest_NQR_line_MHz": 0.938}, "O3": {"Vzz_1e21_V_per_m2": 4.24, "asymmetry": 0.4, "isotope": "17O", "quadrupole_coupling_size_MHz": 2.63, "highest_NQR_line_MHz": 0.765}, "O4": {"Vzz_1e21_V_per_m2": 4.72, "asymmetry": 0.4, "isotope": "17O", "quadrupole_coupling_size_MHz": 2.92, "highest_NQR_line_MHz": 0.85}, "O5": {"Vzz_1e21_V_per_m2": 7.21, "asymmetry": 0.6, "isotope": "17O", "quadrupole_coupling_size_MHz": 4.47, "highest_NQR_line_MHz": 1.26}, "O6": {"Vzz_1e21_V_per_m2": 4.97, "asymmetry": 0.5, "isotope": "17O", "quadrupole_coupling_size_MHz": 3.08, "highest_NQR_line_MHz": 0.884}}}, "structure": {"cell": {"a": 5.24, "b": 11.729, "c": 6.527, "beta": 106.1}, "sites": [["Sr", "2e", 0.2415, 0.25, 0.0029], ["Sc", "4f", 0.1545, 0.6018, 0.6758], ["Si", "2e", 0.4213, 0.25, 0.5288], ["Si", "4f", 0.3034, 0.5524, 0.2006], ["O", "2e", 0.1241, 0.25, 0.3687], ["O", "2e", 0.6509, 0.25, 0.407], ["O", "4f", 0.1167, 0.5389, 0.3632], ["O", "4f", 0.1322, 0.614, 0.9846], ["O", "4f", 0.4481, 0.141, 0.6884], ["O", "4f", 0.4517, 0.0655, 0.1818]], "relaxed_in": "r²SCAN", "starting_structure": "a guess, made by putting other elements into another crystal's structure, and relaxing or resizing it with learned potentials"}, "ground_state": {"method": "r²SCAN", "program": "dft", "energy_above_hull_meV_per_atom": 0, "magnetic_order": "none"}, "notes_on_the_results": {"notes": ["Where the asymmetry is near 1, Vzz's sign and axis say little."]}, "run_times": {"this_property": ["r²SCAN single point with electric field gradients (32 atoms, 96 k-points): 15 s on 16 vCPUs (AMD EPYC)."]}}